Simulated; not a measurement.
{"formula": "Ca5In2Sb6", "space_group": "Pbam", "property": "large polarons", "method": {"name": "r²SCAN+rVV10, by Fröhlich's model and Feynman's solution of it, from the band masses, the Born charges and the vibrations at Γ, with the response to a field in r²SCAN", "program": "dft", "known_error": "In our tests on six simple semiconductors and halides, the electrons' coupling lay within 20% of the value that follows from measurements in five (listed by Devreese, arXiv:cond-mat/0004497) and was half of it in CuCl (whose measured phonon we took from memory), and holes, edges of d or f bands and compounds of Pb, Bi or Po weren't tested."}, "notes": ["Spin–orbit coupling is left out. Where an edge is made of the levels of In or Sb, other than s levels, it can change that carrier's mass severalfold, and the other values change with the mass.", "Masses are in electron masses, at the polar phonons' energy from each band edge, and α is the Fröhlich coupling. The model leaves out short-range forces, which can trap a carrier whatever its α.", "Here k is in the reciprocal vectors of the cell that is given."], "caution": "Some of these results are doubtful; see the notes after them.", "structure": {"cell": {"a": 12.085, "b": 14.233, "c": 4.564}, "sites": [["Ca", "2a", 0, 0, 0], ["Ca", "4g", 0.0904, 0.2478, 0], ["Ca", "4g", 0.1772, 0.5148, 0], ["In", "4h", 0.1634, 0.7135, 0.5], ["Sb", "4g", 0.1625, 0.8295, 0], ["Sb", "4h", 0.037, 0.4044, 0.5], ["Sb", "4h", 0.1504, 0.093, 0.5]], "relaxed_in": "r²SCAN+rVV10", "starting_structure": "a calculated one from the Materials Project"}, "values": {"electron_frohlich_coupling": 0.377, "electron_polaron_binding_meV": 8.2, "electron_polaron_mass_m_e": 0.31, "hole_frohlich_coupling": 0.529, "hole_polaron_binding_meV": 11, "hole_polaron_mass_m_e": 0.47, "mean_longitudinal_polar_phonon_meV": 22}, "ground_state": {"method": "r²SCAN+rVV10", "program": "dft", "energy_above_hull_meV_per_atom": 0, "magnetic_order": "none"}, "notes_on_the_results": {"notes": ["ε∞ is 12.92 and ε₀ is 19.6, and 1/ε∞ − 1/ε₀, as a mean over directions, is 0.0264. The longitudinal polar modes that screen most lie between 17 and 26 meV.", "Electrons, at a point near k = (0, 0.41, 0): the conductivity mass is 0.29, and α uses ⟨√m⟩² = 0.31. Summed over the polar modes, α is 0.38, and with a mean phonon of 22 meV the length √(ħ/2mω) is 23.9 Å. The polaron is bound by 8.2 meV, and its mass is 0.31. With the band's anisotropy, the coupling is taken to add to the polaron's mass as α = 0.42 would in a round band. By direction and band, the masses run from about 0.18 to 0.77 or more, so one mass stands for them only roughly. Another valley at a point near k = (0.25, 0, 0), 0.08 eV further from the gap, is left out.", "Holes, at a point near k = (0, 0.43, 0): the conductivity mass is 0.41, and α uses ⟨√m⟩² = 0.60, over 2 bands. Summed over the polar modes, α is 0.53, and with a mean phonon of 21 meV the length √(ħ/2mω) is 17.2 Å. The polaron is bound by 11.4 meV, and its mass is 0.47. With the band's anisotropy, the coupling is taken to add to the polaron's mass as α = 0.75 would in a round band. By direction and band, the masses run from about 0.16 to 2.5 or more, so one mass stands for them only roughly.", "With so narrow a calculated gap, ε∞ and a light band's mass can be far off, and the polarons' values with them.", "The remaining notes are on the crystal's structure and ground state.", "The ground state's band edges weren't searched for again with spin–orbit coupling, so its gap with that may be too wide.", "In r²SCAN+rVV10, a gap as narrow as this crystal's is often half the real one, or less."]}, "run_times": {"this_property": ["r²SCAN+rVV10 finite-difference Γ-point phonons with their ground state (26 atoms, 60 k-points): 11 min on 16 vCPUs (Intel Xeon 6975P-C).", "r²SCAN DFPT permittivity and Born charges with their ground state (26 atoms, 60 k-points, 240-point k-mesh for the density and further k-points of its own for the field's response): 5.3 min on 16 vCPUs (AMD EPYC).", "r²SCAN+rVV10 single point with band energies, 3 runs (26 atoms, 32 k-points): from 19 s (bands at 7 k-points) to 3.6 min (bands at 99 k-points) on 16 vCPUs, summing to 5.2 min.", "r²SCAN+rVV10 single point with band energies, 2 runs (26 atoms, 32 k-points, bands at 1 k-point): 33 to 49 s each on 4 vCPUs (Intel Xeon).", "r²SCAN+rVV10 single point with band energies (26 atoms, 32 k-points, bands at 7 k-points): 3 s on one H100 GPU.", "Together these used 5.9 vCPU-hours and 3 s of an H100."]}}